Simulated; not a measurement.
{"formula": "Pd3Pt2In2", "space_group": "C2/m", "property": "Bader charges", "method": {"name": "r²SCAN, with Bader's analysis of the density", "program": "our DFT code", "known_error": "In our tests on over 100 crystals, our DFT code's and VASP's mean charges of an element differed by 0.01 e in the median, and by about 0.3 e at most, in perchlorates, where our DFT code's match a calculation with all the electrons."}, "notes": ["A Bader charge is not an oxidation state: in a salt it's usually smaller, and in an alloy it also counts how the atoms share the space.", "Our own script averages the atoms' charges, and gives any maximum of the density on a bond between two like atoms of a non-metal or metalloid to those atoms.", "Electrons between the atoms, as in an electride, count as an atom's unless the density has a maximum there.", "The values leave out spin–orbit coupling."], "values": {"mean_charges_e": {"Pd": -0.23, "Pt": -0.56, "In": 0.91}, "mean_basin_volumes_Å3": {"Pd": 16.1, "Pt": 18.8, "In": 14.3}}, "structure": {"cell": {"a": 8.851, "b": 4.019, "c": 6.525, "beta": 100.22}, "sites": [["Pd", "2a", 0, 0, 0], ["Pd", "4i", 0.2856, 0, 0.8513], ["Pt", "4i", 0.1389, 0, 0.4258], ["In", "4i", 0.4216, 0, 0.2702]], "relaxed_in": "r²SCAN", "starting_structure": "a calculated one from the Alexandria database"}, "ground_state": {"method": "r²SCAN", "program": "our DFT code", "energy_above_hull_meV_per_atom": 50, "magnetic_order": "none"}, "run_times": {"this_property": ["Our DFT code, r²SCAN single point with Bader charges (7 atoms, 784 k-points): 14 s on 16 vCPUs (AMD EPYC)."]}}